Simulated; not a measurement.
{"formula": "PuP2O7", "space_group": "Pa-3", "property": "magnetic ground state among collinear orders", "method": {"name": "r²SCAN+U (U = 1 eV on Pu)", "program": "dft", "known_error": "Our tests don't give its error for the magnetic order of a compound of Np or Pu, and it can choose the wrong order, or give one to a crystal that really has none."}, "notes": ["The moments are spins alone, and a site's is that within a sphere whose radius is about 0.4 of its atom's shortest bond.", "The values with spin–orbit coupling rest on a further run, with no atom moved and the spins started along c. All the others leave it out. A small change in an actinide's spin doesn't show that the coupling matters little.", "The moments on plutonium are the spins alone, without the orbital moment, which opposes the spin and is usually as large or larger. The real moments on plutonium, and their order, may be quite different, or they may vanish.", "With spin–orbit coupling a gap in r²SCAN+U is usually too narrow, so it needn't be nearer the real one than the gap without."], "caution": "Some of these results are doubtful; see the notes after them.", "structure": {"cell": {"a": 8.83}, "sites": [["Pu", "4a", 0, 0, 0], ["P", "8c", 0.397, 0.397, 0.397], ["O", "4b", 0.5, 0.5, 0.5], ["O", "24d", 0.0578, 0.7346, 0.4287]], "relaxed_in": "r²SCAN+U (U = 1 eV on Pu)", "starting_structure": "a guess, made by putting other elements into another crystal's structure, and relaxing or resizing it with learned potentials"}, "values": {"magnetic_order": "ferromagnetic", "kind_of_order_is_decided_in_this_method": true, "net_moment_μB_per_formula_unit": 4.0, "magnetisation_T": 0.27, "site_moments_μB": {"Pu": 3.56}, "with_spin_orbit": {"sizes_of_spin_moments_μB": {"Pu": 3.38}, "net_spin_moment_μB_per_formula_unit": 3.83}, "without_it_on_the_same_k_points": {"sizes_of_spin_moments_μB": {"Pu": 3.56}, "net_spin_moment_μB_per_formula_unit": 4.0}, "list_of_orders": [{"order": "parallel spins", "energy_meV_per_magnetic_atom": 0}, {"order": "spins opposed in 1/3 of the Pu–Pu pairs at 6.24 Å", "energy_meV_per_magnetic_atom": 1.0}, {"order": "spins opposed in half of the Pu–Pu pairs at 6.24 Å", "energy_meV_per_magnetic_atom": 1.8}, {"order": "spins opposed in 2/3 of the Pu–Pu pairs at 6.24 Å", "energy_meV_per_magnetic_atom": 1.9}]}, "ground_state": {"method": "r²SCAN+U", "program": "dft", "energy_above_hull_meV_per_atom": 23}, "notes_on_the_results": {"notes": ["By their coarse meshes of k-points, the list's energies can be several meV off.", "The crystal lies 23 meV per atom above another structure of this formula, one built by analogy with a form of UP₂O₇, in space group P2_12_12_1.", "This is the lowest state found from four collinear starts. The list's distances and energies, per Pu, are from rougher runs with fewer k-points, on the structure relaxed from parallel spins. With the full k-points, and relaxed only where that promised a gain, the best other state of short period (spins opposed in 2/3 of the pairs at 6.24 Å) lies 1.9 meV per Pu higher. An order that turns over less often, as with two layers up and two down, or unevenly, as with one spin in four, lies closer to parallel spins, at +1.0 meV per Pu with the full k-points, but isn't counted as the best other state. At least one more order whose period is longer than the shortest in its direction lies closer too, and isn't counted either.", "The electrons with a U may settle in several states, and this is the lowest that a search found in this cell.", "The ground state's band edges weren't searched for again with spin–orbit coupling, so its gap with that may be too wide."]}}